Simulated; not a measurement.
{"material": "amorphous As₃₇Sb₂₂Te₄₁", "family": "infrared chalcogenide glasses", "design": {"base": "Te", "second": "Sb", "second_percent": 22, "third": "As", "third_percent": 37, "fourth": null, "fourth_percent": 0}, "nominal_atomic_percent": {"As": 37.0, "Sb": 22.0, "Te": 41.0}, "method": "One cell of this glass, which learned potentials quenched from the melt and DFT then relaxed. One cell's values scatter about the glass's. The melts were cooled under a load, which was chosen to bring six trial glasses near their measured densities. So fast a quench leaves more disorder than a real glass has, and the composition may really crystallise or unmix. VASP then calculated the cells in r²SCAN+rVV10 at one k-point, without spin. A cell counts as relaxed if no force is over 0.15 eV/Å. A learned potential proposes how the ions follow a strain or a field, and directions in which it slides are pinned. That can leave one cell's modulus a fifth too high. The moduli are Voigt's averages, an upper bound. Neighbours are counted within 0.4 Å of the sum of their covalent radii but not across four-membered rings, and their means are over the atoms. The mean bond length averages each kind of bond's median. The formation energy is from the elements' crystals and molecules, whose runs had their own cutoff and k-meshes, with no correction. The electrons' responses are plain r²SCAN's. The spectrum is of independent electrons on a finer mesh, with the empty bands raised by HSE06's shift. Tauc's line is fitted where α is 100,000 to 400,000 per cm. The index is at 1550 nm, from that spectrum alone. The index leaves out the defects' absorption, below the Tauc gap or under 0.25 eV in r²SCAN. A nearly gapless cell's index can be a fifth from the others'.", "check_against_measurements": {"summary": "Against measurements on chalcogenide films and glasses, this method's mean error, and its root-mean-square error in a change, were: density 3% low and 4% (32 cases, and 1 with no value); Young's modulus 14% low and 20% (32 cases); index 7% high and 11% (18 cases); dielectric constant κ 4% high and 24% (8 cases, and 2 with no value); Tauc gap 22% low and 29% (27 cases). Over amorphous materials of all sorts, they were 1% high and 2% for 50 bond lengths, and 1% high and 13% for 53 coordination numbers. Between like materials the Tauc gap did no better than predicting no change. There were too few cases to judge dielectric constant κ. No formation energy or thermal conductivity was compared.", "properties": {"density": {"bar": "met", "least_change_taken_as_resolved": "10%"}, "Young's modulus": {"bar": "missed, with an error in a change of 20%, against a bar of 13% and 44% for predicting no change", "least_change_taken_as_resolved": "22%"}, "refractive index": {"bar": "missed, with an error in a change of 11%, against a bar of 3.5% and 22% for predicting no change", "least_change_taken_as_resolved": "13%"}, "mean bond length": {"bar": "missed, with an error in a change of 2.7% among films, against a bar of 2% and 22% for predicting no change", "least_change_taken_as_resolved": "4%"}, "mean coordination number": {"bar": "missed, with an error in a change of 13% (15% among films), against a bar of 10% and 69% for predicting no change", "least_change_taken_as_resolved": "17%"}}, "failed": {"Tauc gap, between like materials": "an error in a change of 29%, against a bar of 9% and 24% for predicting no change"}}, "atoms_in_the_cell": {"As": 36, "Sb": 22, "Te": 40}, "density_g_per_cm3": 5.573, "youngs_modulus_gpa": 24.602, "mean_coordination": 2.755, "mean_bond_length_angstrom": 2.721, "formation_energy_ev_per_atom": 0.071, "bulk_modulus_gpa": 17.723, "shear_modulus_gpa": 9.696, "failures": [], "structure_from_the_learned_potential": {"cubic_cell_side_angstrom": 14.434, "positions_angstrom": {"As": [[13.444, 4.495, 12.18], [7.139, 14.133, 6.243], [6.474, 12.826, 9.427], [13.635, 8.53, 9.408], [13.454, 2.13, 7.039], [2.542, 7.337, 1.39], [10.28, 11.596, 8.374], [12.674, 4.636, 9.842], [9.128, 8.756, 2.91], [5.808, 9.161, 9.541], [7.377, 8.024, 5.261], [8.631, 11.736, 10.195], [9.85, 3.145, 11.43], [11.142, 9.107, 11.698], [9.177, 6.679, 4.21], [14.023, 1.939, 4.666], [13.222, 11.684, 13.898], [8.154, 9.324, 10.217], [5.13, 13.074, 5.17], [1.273, 6.302, 14.001], [12.471, 12.895, 1.483], [13.09, 7.685, 11.685], [14.242, 14.285, 7.573], [3.476, 13.347, 7.546], [1.676, 13.991, 5.999], [8.764, 12.837, 4.9], [0.269, 9.985, 0.448], [7.554, 1.345, 4.482], [4.23, 13.573, 12.758], [9.638, 7.537, 12.906], [11.735, 0.631, 0.302], [12.015, 0.565, 4.08], [11.444, 2.518, 9.657], [11.071, 10.596, 13.636], [6.152, 3.195, 5.422], [3.091, 4.998, 12.935]], "Sb": [[2.343, 11.52, 1.175], [10.684, 8.427, 0.755], [7.774, 12.006, 13.416], [0.735, 5.957, 6.849], [2.658, 1.977, 5.47], [11.87, 8.036, 5.592], [13.439, 4.317, 3.584], [7.666, 2.302, 8.958], [12.292, 13.217, 6.074], [0.081, 11.593, 4.546], [7.453, 9.114, 12.842], [4.266, 4.598, 0.876], [10.107, 2.185, 5.163], [0.249, 8.35, 2.617], [4.639, 1.753, 12.232], [1.054, 8.618, 12.568], [12.963, 0.516, 10.659], [6.737, 8.559, 1.612], [1.958, 11.407, 10.638], [7.585, 4.899, 3.012], [7.048, 6.821, 7.659], [4.093, 4.833, 9.62]], "Te": [[4.314, 6.221, 7.165], [2.491, 2.333, 1.122], [10.308, 14.229, 7.947], [5.175, 11.261, 11.136], [2.861, 10.767, 7.699], [10.872, 14.115, 12.462], [1.571, 5.338, 4.138], [11.243, 3.998, 13.482], [9.375, 0.506, 1.473], [9.317, 12.066, 1.362], [1.63, 7.648, 9.758], [6.029, 2.452, 0.115], [5.713, 10.454, 7.229], [3.807, 9.161, 14.427], [0.249, 2.163, 12.098], [5.487, 12.854, 0.509], [7.031, 0.451, 11.197], [14.271, 3.079, 1.1], [1.161, 3.24, 8.028], [2.455, 14.152, 9.87], [12.241, 10.445, 3.346], [7.275, 6.036, 0.425], [10.158, 5.449, 10.023], [6.8, 11.83, 3.479], [12.78, 6.657, 1.013], [8.943, 10.626, 6.338], [8.185, 4.39, 6.674], [2.488, 10.216, 3.823], [4.996, 2.027, 7.569], [6.731, 4.446, 10.516], [12.407, 5.33, 6.479], [1.661, 13.162, 13.09], [13.664, 11.209, 9.834], [0.431, 13.627, 2.338], [4.195, 0.461, 3.495], [10.105, 3.442, 2.571], [4.52, 6.828, 11.682], [5.321, 7.245, 3.81], [10.281, 8.16, 7.968], [14.376, 9.035, 6.338]]}}, "structure_relaxed_by_dft": {"cubic_cell_side_angstrom": 14.616, "positions_angstrom": {"As": [[13.368, 4.233, 12.695], [7.344, 14.354, 6.312], [6.643, 12.979, 9.583], [13.615, 8.602, 9.669], [13.716, 2.303, 7.047], [2.532, 7.223, 1.328], [10.384, 11.707, 8.4], [12.834, 4.537, 10.294], [9.242, 8.865, 2.997], [5.987, 9.318, 9.582], [7.482, 8.093, 5.34], [8.831, 11.925, 10.33], [9.847, 2.761, 11.064], [11.356, 9.217, 11.976], [9.266, 6.733, 4.247], [14.241, 2.056, 4.655], [13.459, 11.804, 14.111], [8.315, 9.503, 10.403], [5.304, 13.38, 5.21], [1.194, 6.317, 14.075], [12.814, 12.914, 1.626], [13.234, 7.665, 11.931], [14.533, 0.048, 7.625], [3.536, 13.567, 7.665], [1.799, 14.316, 6.045], [8.92, 13.073, 4.857], [0.181, 9.974, 0.429], [7.792, 1.39, 4.58], [4.311, 13.619, 12.901], [9.758, 7.76, 13.208], [11.716, 1.021, 14.584], [12.227, 0.689, 4.118], [11.786, 2.406, 9.558], [11.244, 10.814, 13.802], [6.369, 3.283, 5.536], [3.064, 5.093, 12.969]], "Sb": [[2.35, 11.44, 1.102], [10.88, 8.67, 0.846], [7.794, 12.238, 13.648], [0.846, 6.255, 7.04], [2.901, 2.121, 5.515], [11.849, 8.152, 5.752], [13.495, 4.467, 3.742], [7.855, 2.347, 9.15], [12.593, 13.551, 6.137], [0.322, 11.673, 4.679], [7.551, 9.317, 13.044], [4.23, 4.559, 0.73], [10.304, 2.27, 5.251], [0.354, 8.185, 2.671], [4.636, 1.589, 12.21], [1.0, 8.689, 12.772], [13.087, 0.38, 10.761], [6.86, 8.664, 1.598], [1.915, 11.492, 10.727], [7.587, 5.017, 3.049], [7.139, 6.88, 7.729], [4.154, 4.904, 9.699]], "Te": [[4.386, 6.195, 7.175], [2.339, 2.436, 1.19], [10.528, 14.315, 7.987], [5.21, 11.388, 11.179], [2.992, 10.962, 7.727], [10.912, 14.237, 12.478], [1.425, 5.647, 4.039], [11.065, 3.483, 13.81], [9.529, 0.698, 1.515], [9.447, 12.411, 1.311], [1.45, 7.722, 9.686], [5.969, 2.437, 14.543], [5.867, 10.646, 7.267], [3.914, 9.043, 0.021], [0.045, 1.973, 12.476], [5.547, 13.103, 0.564], [7.136, 0.407, 11.369], [14.318, 3.257, 1.239], [1.201, 3.524, 8.099], [2.396, 14.225, 10.001], [12.556, 10.844, 3.293], [7.444, 6.153, 0.441], [10.329, 5.324, 10.478], [6.873, 12.022, 3.528], [12.857, 6.715, 1.086], [9.024, 10.847, 6.335], [8.362, 4.421, 6.848], [2.548, 10.128, 3.814], [5.02, 1.994, 7.503], [6.773, 4.484, 10.631], [12.667, 5.657, 6.833], [1.752, 13.273, 13.269], [13.751, 11.247, 10.256], [0.62, 13.665, 2.347], [4.448, 0.658, 3.54], [10.221, 3.558, 2.69], [4.532, 6.929, 11.73], [5.466, 7.36, 3.806], [10.116, 8.225, 8.031], [14.223, 9.444, 6.554]]}}, "run_times": ["melt and quench on a learned NEP in LAMMPS, and an anneal on PET-MAD-S 1.6, 6 runs (98 to 102 atoms): 681 to 878 s each on 4 vCPUs (AMD EPYC, Intel Xeon).", "r²SCAN+rVV10 relaxation in VASP, 6 runs (98 to 102 atoms): 730 to 2,977 s each on 16 vCPUs (AMD EPYC, Intel Xeon).", "r²SCAN response to a field in VASP (98 atoms): 2,263 s on 16 vCPUs (Intel Xeon).", "r²SCAN+rVV10 elastic constants in VASP, 6 runs (98 to 102 atoms): 974 to 1,740 s each on 16 vCPUs (AMD EPYC, Intel Xeon).", "HSE06 levels in VASP, 4 runs (98 to 102 atoms): 134 to 435 s each on 16 vCPUs (AMD EPYC, Intel Xeon).", "r²SCAN optical spectrum in VASP, 4 runs (98 to 102 atoms): 407 to 727 s each on 16 vCPUs (AMD EPYC, Intel Xeon).", "r²SCAN response to a field in VASP, with no result, 3 runs: 140 to 8,031 s each on 16 vCPUs (AMD EPYC, Intel Xeon)."]}